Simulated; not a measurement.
{"formula": "Ca2ScSbO6", "space_group": "P2_1/c", "property": "dielectric response", "method": {"name": "r²SCAN perturbation theory, at 0 K", "program": "dft", "known_error": "In our tests against measurements, in r²SCAN, electronic permittivities under 5, in transition metals' compounds, were typically 10% off (4 crystals), and static ones under 20 were 4% off (85, mostly measured at room temperature)."}, "notes": ["The indices and the reflectance, at normal incidence, hold well below the gap and above the vibrations, and the polarisability is by Clausius and Mossotti's relation. A single permittivity is a mean over directions, and the single index and the reflectance follow from the mean electronic permittivity. The principal indices are listed lowest first, and the birefringence is their spread.", "Tensors have x along a and y in the plane of a and b, and a Born tensor is that of the atom at its site's listed position, with a row for each direction of the field. An element's sites are numbered in the structure's order.", "The listed frequencies are harmonic, at Γ and transverse, with each degenerate set given once. Stability away from Γ wasn't calculated.", "The values leave out spin–orbit coupling.", "The remaining notes are on the crystal's structure and ground state.", "The gap in r²SCAN is typically 20 to 30% too narrow, by our tests."], "structure": {"cell": {"a": 5.49, "b": 5.643, "c": 9.582, "beta": 124.96}, "sites": [["Ca", "4e", 0.2624, 0.05, 0.7497], ["Sc", "2a", 0, 0, 0], ["Sb", "2d", 0.5, 0, 0.5], ["O", "4e", 0.1615, 0.0329, 0.2574], ["O", "4e", 0.2583, 0.6974, 0.049], ["O", "4e", 0.3582, 0.211, 0.0519]], "relaxed_in": "r²SCAN", "starting_structure": "a calculated one from the Materials Project"}, "values": {"static_permittivity": 17.8, "electronic_permittivity": 3.89, "ionic_permittivity": 13.9, "refractive_index": 1.97, "principal_refractive_indices": [1.964, 1.973, 1.977], "birefringence": 0.013, "reflectance_below_the_gap": 0.107, "electronic_polarisability_Å3_per_formula_unit": 14.2, "static_permittivity_tensor": [[16.1, 0, 0], [0, 16.3, 0], [0, 0, 20.9]], "electronic_permittivity_tensor": [[3.89, 0, 0], [0, 3.91, 0], [0, 0, 3.86]], "born_charges_e": [{"site": "Ca", "mean": 2.41, "tensor": [[2.46, -0.1, -0.02], [-0.14, 2.42, 0.01], [0, 0.02, 2.36]]}, {"site": "Sc", "mean": 4.15, "tensor": [[4.12, -0.3, 0.43], [0.2, 4.21, 0.08], [-0.32, 0.19, 4.13]]}, {"site": "Sb", "mean": 4.94, "tensor": [[4.9, -0.25, -0.37], [0.17, 4.99, -0.04], [0.27, -0.12, 4.92]]}, {"site": "O1", "mean": -2.32, "tensor": [[-1.96, -0.06, 0], [-0.14, -1.76, 0], [0.04, -0.02, -3.24]]}, {"site": "O2", "mean": -2.32, "tensor": [[-2.5, 0.71, -0.03], [0.7, -2.65, 0.11], [-0.02, 0.07, -1.83]]}, {"site": "O3", "mean": -2.31, "tensor": [[-2.51, -0.69, 0.01], [-0.73, -2.61, 0.06], [0.01, 0.09, -1.82]]}], "infrared_active_frequencies_cm-1": [115, 125, 158, 165, 176, 179, 182, 205, 222, 245, 249, 276, 279, 283, 300, 314, 314, 317, 327, 343, 366, 380, 382, 392, 442, 444, 512, 600, 600, 611, 617, 619, 627], "permittivity_that_each_adds": [0.12, 1.52, 0.23, 0.38, 0.01, 1.67, 0.22, 1.35, 0.87, 0.09, 0.0, 1.09, 0.47, 1.14, 0.04, 0.55, 0.18, 0.32, 0.81, 0.33, 0.03, 0.64, 0.15, 0.67, 0.01, 0.01, 0.02, 0.06, 0.03, 0.3, 0.3, 0.0, 0.27], "other_optical_frequencies_cm-1": [154, 175, 180, 182, 193, 213, 223, 242, 258, 270, 313, 318, 364, 389, 437, 437, 443, 469, 556, 559, 559, 711, 735, 750], "highest_polar_longitudinal_frequency_cm-1": 752}, "ground_state": {"method": "r²SCAN", "program": "dft", "energy_above_hull_meV_per_atom": 0, "magnetic_order": "none"}, "notes_on_the_results": {"notes": ["Of the 13.9 that the ions add to the mean permittivity, 1.67 comes from the vibration at 179 cm⁻¹ (kinetic energy 48% Ca, 27% Sb, 15% O and 10% Sc), 1.52 from that at 125 cm⁻¹ (45% Sb, 37% O and 16% Ca) and 1.35 from that at 205 cm⁻¹ (52% Ca and 33% O). The lowest vibration that adds 0.1 or more is at 115 cm⁻¹ (43% Sb, 31% O and 22% Ca), and adds 0.12. The polar vibrations' mean frequency, weighted by what each adds and taken over inverse squares, is 212 cm⁻¹.", "The lowest optical vibration's kinetic energy is 43% Sb, 31% O and 22% Ca, and the highest one's 100% O.", "The structure's symmetry forbids piezoelectricity."]}, "run_times": {"this_property": ["r²SCAN DFPT Γ-point phonons, permittivity and Born charges with their ground state (20 atoms, 36 k-points, further k-points of its own for the field's response): 42 s on 16 vCPUs (AMD EPYC)."]}}